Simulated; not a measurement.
{"formula": "SrNi2V2O8", "space_group": "I4_1cd", "property": "surface energy and band edges", "of": {"face": "(1 0 0)", "terminations": ["2 O (out of Ni2O4), with V at 0.96 Å beneath it as cut", "O, with Ni2O2 (out of Ni2O4) at 0.26 Å and O at 0.39 Å beneath it as cut"]}, "method": {"name": "r²SCAN+U (U = 2.4 eV on Ni and 1 eV on V) on a slab", "program": "dft"}, "notes": ["The cut isn't flat, but goes round some atoms.", "The slab's two sides differ, so its energy and stress are their means, and any pair of numbers is in the order of the terminations.", "With a U, the d or f electrons at a face may have several states, and no other was sought.", "The slab is bare and stoichiometric. A learned potential (PET-OMat) chose its cut.", "The remaining notes are on the crystal's structure and ground state.", "In our tests on oxides of divalent Mn or Ni, the gap in r²SCAN with a U was mostly too narrow, by up to 1.8 eV.", "r²SCAN+U can choose the wrong magnetic order, or give one to a crystal that really has none."], "caution": "Some of these results are doubtful; see the notes after them.", "structure": {"cell": {"a": 12.179, "c": 8.335}, "sites": [["Sr", "8a", 0, 0, 0], ["Ni", "16b", 0.1666, 0.17, 0.2809], ["V", "16b", 0.0797, 0.2592, 0.9097], ["O", "16b", 0.0037, 0.3521, 0.5035], ["O", "16b", 0.0015, 0.171, 0.3088], ["O", "16b", 0.1605, 0.3314, 0.7741], ["O", "16b", 0.1573, 0.1795, 0.0401]], "relaxed_in": "r²SCAN+U (U = 2.4 eV on Ni and 1 eV on V)", "starting_structure": "a measured one from the Crystallography Open Database", "slab": {"atoms": 156, "thickness_A": 18.3, "surface_cell": {"a": 8.34, "b": 12.18, "gamma": 90.0}}}, "values": {"mean_surface_energy_J_per_m2": null, "ionisation_energy_eV": null, "electron_affinity_eV": null}, "ground_state": {"method": "r²SCAN+U", "program": "dft", "energy_above_hull_meV_per_atom": 0, "magnetic_order": "antiferromagnetic"}, "notes_on_the_results": {"notes": ["As cut, the slab has an electric field inside, from a polar cut or from charge that passes between its sides, and it wasn't relaxed. Another termination of this face needn't have one. Such a field tilts a slab's levels, and makes its energy depend on its thickness. So its figures are unreliable, and none is given as a value.", "The cut breaks 11.8 Ni–O (2.01 to 2.11 Å) and 9.9 Sr–O (2.62 to 2.93 Å) bonds per nm², besides 2.0 Sr–O (3.31 Å) contacts, for the two new faces together."], "on_the_method": {"known_error": "None applies, since it gives no value."}}, "run_times": {"this_property": ["The learned potential PET-OMat, first guess at the structure, which DFT may not use (52 atoms): 14 s on 4 vCPUs (AMD EPYC).", "The learned potential PET-OMat, screening and relaxations of candidate slabs, 8 runs: from 8 s (at most 96 atoms) to 13 min (at most 200 atoms, 8 faces) on 16 vCPUs, summing to 25 min.", "r²SCAN+U single point, 17 runs (spin-polarised): from 37 s (104 atoms, 2 k-points, cell with vacuum) to 22 min (260 atoms, 6 k-points, cell with vacuum) on 16 vCPUs, summing to 2.1 h.", "r²SCAN+U single point, 6 runs (spin-polarised, cell with vacuum): from 13 min (260 atoms, 6 k-points) to 50 min (156 atoms, 35 k-points) on 32 vCPUs, summing to 3.2 h.", "r²SCAN+U relaxation in a fixed cell, 5 runs (4 k-points, spin-polarised, cell with vacuum): from 1.9 min (104 atoms, 5 steps) to 17 min (156 atoms, 6 steps) on 16 vCPUs, summing to 34 min.", "r²SCAN+U relaxation in a fixed cell (260 atoms, 4 k-points, spin-polarised, cell with vacuum, 7 steps): 16 min on 32 vCPUs (Intel Xeon).", "r²SCAN+U single point with band energies, 3 runs (spin-polarised): from 43 s (52 atoms, 3×3×3 k-mesh, bands at 1 k-point) to 19 min (156 atoms, 9 k-points, bands at 17 k-points, cell with vacuum) on 16 vCPUs, summing to 28 min.", "r²SCAN+U single point with band energies (260 atoms, 6 k-points, bands at 14 k-points, spin-polarised, cell with vacuum): 17 min on 32 vCPUs (AMD EPYC).", "HSE06 single point with band energies (52 atoms, 2×2×2 k-mesh, bands at 1 k-point, spin-polarised): 86 s on 32 vCPUs (AMD EPYC).", "HSE06 single point, 2 runs (104 atoms, spin-polarised, cell with vacuum): 5.8 min (2 k-points) and 16 min (4 k-points) on 16 vCPUs.", "Together these used 183 vCPU-hours.", "These runs were for 6 cuts of its faces together."]}}